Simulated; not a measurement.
{"formula": "Ag2MgSnS4", "space_group": "I-4", "property": "core-level binding energy in X-ray photoemission", "of": {"line": "Mg 2p3/2"}, "method": {"name": "HSE06 without the valence electrons' spin–orbit coupling, with a core electron taken out of one atom in a supercell of 64 atoms, and the valence electrons relaxed (ΔSCF)", "program": "dft", "known_error": "In our tests without moments, this calculation in HSE06 missed 25 measured lines of B to Ti by 0.45 eV on average, mostly on the low side."}, "notes": ["The hole leaves the supercell charged. The DFT code adds 0.31 eV for its periodic images, with the electrons' permittivity of 5.8 to 5.9 that it gives in r²SCAN.", "Counted from the valence band's top, an energy tells as much of that top as of the atom's charge, and a spectrum that is counted from the Fermi level would lie higher.", "The energies are the calculation's own, with no measured line to set their scale. In the supercell, the DFT code's search for a lower state of the electrons was off. Satellites, vibrations and surfaces are left out.", "The remaining notes are on the crystal's structure and ground state.", "r²SCAN puts Cu's and Ag's filled d levels too high, so such a compound's gap is typically 0.6 to 1.1 eV too narrow, and can close."], "structure": {"cell": {"a": 5.84, "c": 11.214}, "sites": [["Ag", "2a", 0, 0, 0], ["Ag", "2c", 0, 0.5, 0.25], ["Mg", "2b", 0, 0, 0.5], ["Sn", "2d", 0, 0.5, 0.75], ["S", "8g", 0.2306, 0.254, 0.6254]], "relaxed_in": "r²SCAN", "starting_structure": "a calculated one from the Alexandria database"}, "values": {"binding_energy_from_the_valence_band_top_eV": 49.22, "counted_from": "the valence band's top"}, "ground_state": {"method": "r²SCAN", "program": "dft", "energy_above_hull_meV_per_atom": 5, "magnetic_order": "none"}, "notes_on_the_results": {"notes": ["The same calculation in plain r²SCAN gives 51.04 eV. Part of that difference is the core's own, and alike in all of the element's crystals."]}, "run_times": {"this_property": ["HSE06 single point (8 atoms, 72 k-points): 16 s on 16 vCPUs (AMD EPYC).", "r²SCAN DFPT permittivity and Born charges with their ground state (8 atoms, 5×5×5 k-mesh, 7×7×7 k-mesh for the density and further k-points of its own for the field's response): 25 s on 16 vCPUs (AMD EPYC).", "pydefect, image-charge correction: 2 s on 4 vCPUs (Intel Xeon).", "HSE06 ΔSCF core-level binding energy from a ground state and a spin-polarised core-hole run (64 atoms, 9 k-points): 31 min on 32 vCPUs (Intel Xeon).", "r²SCAN single point (8 atoms, 72 k-points): 5 s on 4 vCPUs (AMD EPYC).", "r²SCAN ΔSCF core-level binding energy from a ground state and a spin-polarised core-hole run (64 atoms, 9 k-points): 75 s on 16 vCPUs (AMD EPYC).", "Together these used 17 vCPU-hours."]}}